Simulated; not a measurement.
{"formula": "La4RhPS2", "space_group": "P2/m", "property": "electric field gradients and quadrupole couplings", "method": {"name": "r²SCAN+rVV10", "program": "dft", "known_error": "In our tests on 74 crystals, 83 quadrupole couplings of various elements lay typically 10% from the measured ones, and within 25% four times in five, though small ones can be far off."}, "notes": ["The gradients are for atoms at rest. Vzz is the tensor's principal value of largest size. A coupling is the size of eQVzz/h, for the isotope's tabulated quadrupole moment Q (Stone, IAEA, INDC(NDS)-0833, 2021). A site's number counts its element's sites in the structure's order."], "caution": "Some of these results are doubtful; see the notes after them.", "values": {"sites": {"La1": {"Vzz_1e21_V_per_m2": 7.55, "asymmetry": 0.13, "Vzz_axis": "along its bonds to Rh and S", "isotope": "139La", "quadrupole_coupling_size_MHz": 37.6, "highest_NQR_line_MHz": 8.05}, "La2": {"Vzz_1e21_V_per_m2": 4.0, "asymmetry": 0.91, "Vzz_axis": "along b", "isotope": "139La", "quadrupole_coupling_size_MHz": 19.9, "highest_NQR_line_MHz": 3.89}, "Rh": {"Vzz_1e21_V_per_m2": 8.08, "asymmetry": 0.08}, "P": {"Vzz_1e21_V_per_m2": 1.13, "asymmetry": 0.8}, "S1": {"Vzz_1e21_V_per_m2": -1.22, "asymmetry": 0.39, "isotope": "33S", "quadrupole_coupling_size_MHz": 2.05, "highest_NQR_line_MHz": 1.05}, "S2": {"Vzz_1e21_V_per_m2": 0.69, "asymmetry": 0.81, "isotope": "33S", "quadrupole_coupling_size_MHz": 1.16, "highest_NQR_line_MHz": 0.641}}}, "structure": {"cell": {"a": 7.298, "b": 4.161, "c": 7.309, "beta": 108.29}, "sites": [["La", "2m", 0.2386, 0, 0.7546], ["La", "2n", 0.2439, 0.5, 0.2473], ["Rh", "1a", 0, 0, 0], ["P", "1f", 0, 0.5, 0.5], ["S", "1e", 0.5, 0.5, 0], ["S", "1g", 0.5, 0, 0.5]], "relaxed_in": "r²SCAN+rVV10", "starting_structure": "a calculated one from the Alexandria database"}, "ground_state": {"method": "r²SCAN+rVV10", "program": "dft", "energy_above_hull_meV_per_atom": 98, "magnetic_order": "none"}, "notes_on_the_results": {"notes": ["At Rh, P, S1 and S2, a coarser mesh of k-points may change the gradient by up to a quarter, or by 0.04 × 10²¹ V/m² where it is small.", "Where the asymmetry is near 1, Vzz's sign and axis say little."]}, "run_times": {"this_property": ["r²SCAN+rVV10 single point with electric field gradients, 2 runs (8 atoms): 26 s (936 k-points) and 49 s (1,760 k-points) on 16 vCPUs (Intel Xeon)."]}}